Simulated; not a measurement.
{"subject": "a clean grain boundary", "material": "Ir (fcc)", "boundary": "Σ29 (520)[001] symmetric tilt boundary", "method": "Plane-wave PAW DFT in our DFT code, at 0 K, without vibrations or spin–orbit coupling. The cell is a periodic bicrystal of 72 atoms, with two equivalent boundaries about 13 Å apart. r²SCAN relaxed its atoms (to 0.01 eV/Å, from a shaken start in place of the program's test for saddles) and its third vector, with the other two held at r²SCAN's bulk lattice. The boundary's energy is the bicrystal's excess over the perfect crystal, on the same k-points in the plane. The work of separation is the energy to part one boundary into two faces in the same repeat, so it has no plastic work and no larger reconstruction. The faces are as the cut leaves them, and may keep part of the boundary. r²SCAN relaxed the faces on a coarser mesh, and their energy is on the bicrystal's. The values in PBEsol and RPBE are single points on r²SCAN's structures, scaled evenly to each method's own bulk volume. The bicrystal's mesh has 90 k-points, a Gaussian smearing of 0.15 eV is extrapolated to none, and the smooth cutoff's middle is 570 eV in r²SCAN, 450 eV in PBEsol and 450 eV in RPBE. The search for lower electronic states was on for these energies.", "search": "Potentials only proposed the structures. 1,611 trials, many with annealing, varied the grains' slide and the boundary's number of atoms, in repeats of up to 2 coincidence cells. Most ran on the learned potential NEP89, and the learned potential PET-MAD ranked the best. The first two searches, which were independent, ended on the same energy. r²SCAN relaxed 6 candidates, and this is the lowest that ended soundly, or the simplest within 0.003 J/m² plus 0.7% of it. The cut is the weakest that the potential found among 51 flat and wavy ones, with the two weakest compared in r²SCAN.", "lab_check": "This sort missed its lab check, of clean boundaries in metals. The median of three of our higher-energy boundaries stood for a polycrystal. The energies were measured hot, and ours are at 0 K. Works of separation are unchecked.", "our_tests": "These are of samples from all our crystals. Of 62 boundaries searched again, about three times as long and from other seeds, 4 fell by 3 to 5% in energy and no other by over 1%. In 30, grains 1.7 times as thick changed the energy by 1.3% on average (at most 6.5%), and the excess volume by 0.03 Å (10% of its mean). Relaxing 13 again, with no symmetry and the program's own tolerances and test for saddles, left 12 within 0.5%, while one grain of the other transformed. On six, VASP's r²SCAN was within 3% of our DFT code's in the work of separation, and in the energy within 4%, or 0.003 J/m² for a twin of 0.02.", "geometry": {"relation": "The upper grain is the lower one turned by 180° about the boundary's normal.", "disorientation_deg": 43.6, "lower_grain's_directions": {"x": "[001]", "y": "[2-50]"}, "r²SCAN_lattice_constants_A": [3.845, 3.845, 3.845], "in_series": ["symmetric tilt about [001], at 43.6° (the tilt angle, which is 0° on (100))"]}, "boundary_energy_J_m2": {"r²SCAN": 1.908, "PBEsol": 2.082, "RPBE": 1.744}, "work_of_separation_J_m2": {"r²SCAN": 4.74, "PBEsol": 5.0, "RPBE": 3.84}, "agreement": "The methods agree on the sign of the boundary's energy, and span 18% of r²SCAN's value. The methods agree on the sign of the work of separation, and span 24% of r²SCAN's value.", "r²SCAN_form": {"about": "A bond joins atoms within 3.28 Å. An atom is disturbed if its nearest shells, of twelve or more atoms, lie, as a root mean square, over a tenth of the shortest bond from their places in either grain. A hole's radius is the distance from its middle to the nearest nucleus. Counts are for one boundary.", "excess_volume_A3_per_A2": 0.42, "repeat_in_coincidence_cells": 1, "repeat's_area_A2": 39.8, "the_boundary's_plane_is": "no mirror or glide plane", "disturbed_atoms_per_nm2": 32.7, "net_bonds_missing_per_nm2": 22.6, "bonds_cut_in_separation_per_nm2": 37.7, "shortest_distances_A": {"bicrystal": {"Ir–Ir": 2.37}, "bulk": {"Ir–Ir": 2.72}}, "roomiest_hole's_radius_A": {"bicrystal": 2.22, "bulk": 1.92}}, "r²SCAN_sites": {"about": "The 12 most disturbed of the boundary's unlike sites, and then the bulk's.", "columns": ["element", "height_over_the_boundary_A", "in_each_repeat", "bonds", "shortest_bond_A", "mean_bond_A", "voronoi_volume_A3", "bader_charge_e"], "rows": [["Ir", -0.24, 1, 12, 2.58, 2.87, 16.8, -0.02], ["Ir", 0.85, 1, 11, 2.6, 2.8, 16.1, -0.03], ["Ir", -0.34, 1, 11, 2.5, 2.77, 15.2, -0.06], ["Ir", 0.78, 1, 10, 2.37, 2.68, 14.3, -0.04], ["Ir", -1.68, 1, 10, 2.58, 2.67, 15.0, -0.01], ["Ir", -0.9, 1, 10, 2.71, 2.75, 16.8, 0.0], ["Ir", 1.28, 1, 10, 2.69, 2.74, 16.4, -0.02], ["Ir", -1.5, 1, 10, 2.37, 2.72, 15.3, 0.01], ["Ir", 2.07, 1, 10, 2.5, 2.66, 14.8, 0.0], ["Ir", -2.28, 1, 11, 2.64, 2.75, 15.7, -0.03], ["Ir", 1.55, 1, 11, 2.6, 2.74, 15.6, 0.04], ["Ir", 2.63, 1, 11, 2.67, 2.71, 15.0, 0.0], ["Ir", "bulk", null, 12, 2.72, 2.72, 14.2, 0.0]]}, "r²SCAN_other_forms": [{"repeat_in_coincidence_cells": 2, "boundary_energy_J_m2": 1.926, "excess_volume_A3_per_A2": 0.44}, {"repeat_in_coincidence_cells": 2, "boundary_energy_J_m2": 1.95, "excess_volume_A3_per_A2": 0.45}], "r²SCAN_structure": {"about": "The relaxed bicrystal, in Cartesian Å. One boundary lies at z = 13.27, and the other at about 0.", "cell": [[3.845, 0.0, 0.0], [1.922, 10.353, 0.0], [0.0, 0.0, 26.544]], "atoms": ["Ir 1.92 4.27 0.78", "Ir 3.84 8.58 0.85", "Ir 3.84 2.35 1.28", "Ir 1.92 6.75 1.55", "Ir 1.92 0.62 2.07", "Ir 3.84 4.93 2.34", "Ir 1.92 9.19 2.63", "Ir 1.92 3.12 3.09", "Ir 3.84 7.42 3.35", "Ir 3.84 1.34 3.77", "Ir 1.92 5.65 4.12", "Ir 3.84 9.89 4.48", "Ir 3.84 3.85 4.86", "Ir 1.92 8.13 5.17", "Ir 1.92 2.06 5.57", "Ir 3.84 6.34 5.91", "Ir 3.84 0.28 6.26", "Ir 1.92 4.56 6.59", "Ir 3.84 8.86 6.94", "Ir 3.84 2.78 7.38", "Ir 1.92 7.07 7.65", "Ir 1.92 1.00 8.07", "Ir 3.84 5.27 8.42", "Ir 1.92 9.56 8.74", "Ir 1.92 3.51 9.14", "Ir 3.84 7.78 9.38", "Ir 3.84 1.71 9.87", "Ir 1.92 6.01 10.16", "Ir 3.84 10.26 10.57", "Ir 3.84 4.19 10.99", "Ir 1.92 8.48 11.23", "Ir 1.92 2.38 11.59", "Ir 3.84 6.72 11.77", "Ir 3.84 0.64 12.37", "Ir 3.84 9.10 12.93", "Ir 1.92 4.52 13.03", "Ir 3.84 6.09 14.05", "Ir 1.92 1.77 14.12", "Ir 1.92 8.00 14.55", "Ir 3.84 3.60 14.82", "Ir 3.84 9.74 15.35", "Ir 1.92 5.43 15.61", "Ir 3.84 1.16 15.91", "Ir 3.84 7.24 16.36", "Ir 1.92 2.94 16.62", "Ir 1.92 9.01 17.04", "Ir 3.84 4.70 17.39", "Ir 1.92 0.46 17.75", "Ir 1.92 6.50 18.13", "Ir 3.84 2.23 18.44", "Ir 3.84 8.30 18.84", "Ir 1.92 4.01 19.18", "Ir 1.92 10.08 19.53", "Ir 3.84 5.79 19.86", "Ir 1.92 1.49 20.22", "Ir 1.92 7.57 20.65", "Ir 3.84 3.28 20.92", "Ir 3.84 9.35 21.34", "Ir 1.92 5.09 21.69", "Ir 3.84 0.79 22.01", "Ir 3.84 6.84 22.41", "Ir 1.92 2.57 22.66", "Ir 1.92 8.64 23.15", "Ir 3.84 4.34 23.43", "Ir 1.92 0.10 23.84", "Ir 1.92 6.16 24.27", "Ir 3.84 1.87 24.50", "Ir 3.84 7.97 24.87", "Ir 1.92 3.63 25.05", "Ir 1.92 9.72 25.64", "Ir 1.92 1.25 26.20", "Ir 3.84 5.83 26.30"]}, "run_times": ["search for the boundary's low forms, on the learned potential NEP89 (in LAMMPS) and the learned potential PET-MAD, 2 runs: 608 to 826 s each on 16 vCPUs (AMD EPYC).", "r²SCAN relaxation of the bulk, in our DFT code (1 atoms): 14 s on 16 vCPUs (AMD EPYC).", "r²SCAN relaxation of one form of the boundary, with single points of it and of the perfect crystal, in our DFT code, 3 runs (132 to 138 atoms): 328 to 923 s each on 32 vCPUs (AMD EPYC).", "r²SCAN relaxation of one form of the boundary, with single points of it and of the perfect crystal, in our DFT code, 3 runs (68 to 72 atoms): 315 to 490 s each on 16 vCPUs (AMD EPYC).", "r²SCAN single points of the bicrystal and the perfect crystal, in our DFT code (72 atoms): 1,455 s on 16 vCPUs (AMD EPYC).", "search for the weakest cut, on the learned potential PET-MAD (72 atoms): 120 s on 16 vCPUs (AMD EPYC).", "r²SCAN relaxation and single point of the cleaved cell, in our DFT code, 2 runs (72 atoms): 2,271 to 2,302 s each on 16 vCPUs (AMD EPYC).", "PBEsol relaxation of the bulk, in our DFT code (1 atoms): 16 s on 16 vCPUs (AMD EPYC).", "PBEsol single points of the bicrystal and the perfect crystal, in our DFT code (72 atoms): 525 s on 16 vCPUs (AMD EPYC).", "PBEsol single point of the cleaved cell, in our DFT code (72 atoms): 655 s on 16 vCPUs (AMD EPYC).", "RPBE relaxation of the bulk, in our DFT code (1 atoms): 12 s on 16 vCPUs (AMD EPYC).", "RPBE single points of the bicrystal and the perfect crystal, in our DFT code (72 atoms): 494 s on 16 vCPUs (AMD EPYC).", "RPBE single point of the cleaved cell, in our DFT code (72 atoms): 609 s on 16 vCPUs (AMD EPYC).", "r²SCAN single points of the bicrystal and the perfect crystal, in our DFT code, 2 runs (132 to 134 atoms): 2,062 to 2,758 s each on 32 vCPUs (AMD EPYC)."]}